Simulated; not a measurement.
{"formula": "Rb3K(TeO3)2", "space_group": "P-3m1", "property": "band gap", "method": {"name": "HSE06, without phonons or spin–orbit coupling, but for the values that name the coupling", "program": "dft", "known_error": "In our tests on crystals other than halides to which it gave 4 to 6 eV, HSE06 missed 14 measured band gaps by 0.4 eV on average, nearly always too narrow, and 28 edges of absorption by as much, either way."}, "notes": ["The change that spin–orbit coupling makes to the gap is from HSE06 made self-consistent with it."], "structure": {"cell": {"a": 6.446, "c": 7.472}, "sites": [["Rb", "1a", 0, 0, 0], ["Rb", "2d", "1/3", "2/3", 0.366], ["K", "1b", 0, 0, 0.5], ["Te", "2d", "1/3", "2/3", 0.8378], ["O", "6i", 0.1858, 0.8142, 0.7237]], "relaxed_in": "r²SCAN", "starting_structure": "a calculated one from the Alexandria database"}, "values": {"band_gap_eV": 4.72, "gap_type": "indirect", "valence_top_at": "A", "conduction_bottom_at": "K", "least_direct_gap_eV": 4.89, "least_direct_gap_at": "K", "band_gap_with_spin_orbit_eV": 4.72, "least_direct_gap_with_spin_orbit_eV": 4.89}, "ground_state": {"method": "r²SCAN", "program": "dft", "energy_above_hull_meV_per_atom": 3, "band_gap_eV": 3.88, "band_gap_with_spin_orbit_eV": 3.88, "magnetic_order": "none"}, "run_times": {"this_property": ["HSE06 single point with band energies (12 atoms, 18 k-points, bands at 3 k-points): 25 s on 16 vCPUs (Intel Xeon).", "HSE06 single point (12 atoms, 18 k-points): 8 s on 16 vCPUs (Intel Xeon).", "HSE06+SOC single point (12 atoms, 18 k-points): 35 s on 16 vCPUs (Intel Xeon).", "Together these used 18 vCPU-minutes."]}}